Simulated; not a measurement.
{"formula": "FrInSn", "space_group": "P4/nmm", "property": "relaxed structure and formation energy", "method": {"name": "r²SCAN", "program": "dft", "known_error": "On alloys and other crystals with few anions or none in our tests, it missed measured formation enthalpies by 0.05 eV per atom and volumes by 1.5% on average."}, "notes": ["A learned potential took the relaxation's first steps, and DFT finished it. No distortion of lower symmetry was looked for, except any that an order of spins or orbitals brings, so the crystal may be unstable against one.", "The values with spin–orbit coupling rest on a further run, with no atom moved. All the others leave it out.", "The hull is built from a list of measured and predicted phases of these elements, in the same method. Most of those were relaxed by a learned potential and then loosely by DFT, which in a few left the potential's cell as it was.", "The states at the Fermi level are averaged over about 0.1 eV.", "Our list of phases has no other structure of this formula, so none was compared.", "Nearly all the compounds of Fr from which the hull is built are copies of like elements' compounds, so a missing competing phase is likelier than usual.", "r²SCAN puts grey tin, the reference for Sn, about 0.1 eV per atom too far below white tin, the metal (against the real difference in Mehl et al., arXiv:2010.07168). So a metal's formation energy can be about 0.1 eV too high for each Sn atom, as our fit to measured intermetallics also finds, with a wide scatter. That changes its energy above the hull only where elemental Sn is a competing phase.", "Francium has no stable isotope, so this crystal is radioactive."], "structure": {"origin_choice": 2, "cell": {"a": 4.999, "c": 9.577}, "sites": [["Fr", "2c", 0.25, 0.25, 0.3466], ["In", "2a", 0.75, 0.25, 0], ["Sn", "2c", 0.25, 0.25, 0.8177]], "relaxed_in": "r²SCAN", "before_relaxation": {"source": "a guess, made by putting other elements into another crystal's structure, with its cell estimated from like compounds, by learned potentials and a fit to DFT's volumes", "space_group": "P4/nmm", "origin_choice": 2, "cell": {"a": 5.084, "c": 9.367}, "sites": [["Fr", "2c", 0.25, 0.25, 0.3402], ["In", "2a", 0.75, 0.25, 0], ["Sn", "2c", 0.25, 0.25, 0.8141]]}}, "values": {"formation_energy_eV_per_atom": -0.282, "energy_above_hull_meV_per_atom": 0, "band_gap_eV": 0.0, "states_at_fermi_level_per_eV_per_atom": 0.27, "unenhanced_sommerfeld_coefficient_mJ_per_K2_per_mol_of_atoms": 0.65, "density_g_per_cm3": 6.34, "volume_Å3_per_atom": 39.88, "magnetic_order": "none", "formation_energy_with_spin_orbit_eV_per_atom": -0.291, "band_gap_with_spin_orbit_eV": 0.0, "states_at_fermi_level_with_spin_orbit_per_eV_per_atom": 0.23, "dimensions_of_bonding": 3, "is_polar": false, "nearest_neighbours_Å": {"In–Sn": 3.05, "Fr–Sn": 3.87}, "neighbours": {"Fr": "5 Sn (4 at 3.87 and 1 at 4.51 Å), 4 In at 4.15 Å and 4 Fr at 4.60 Å [1 more Sn at 5.06 Å]", "In": "4 Sn at 3.05 Å, 4 In at 3.53 Å and 4 Fr at 4.15 Å", "Sn": "4 In at 3.05 Å and 5 Fr (4 at 3.87 and 1 at 4.51 Å) [1 more Fr at 5.06 Å]"}, "lowest_mixture_of_other_formulas": [{"formula": "FrIn3", "space_group": "I-4m2", "share_of_atoms": 0.444, "formation_energy_eV_per_atom": -0.251, "structure_is_by_analogy": true}, {"formula": "FrSn", "space_group": "P-43n", "share_of_atoms": 0.398, "formation_energy_eV_per_atom": -0.36, "structure_is_by_analogy": true}, {"formula": "Fr4Sn23", "space_group": "Pm-3n", "share_of_atoms": 0.158, "formation_energy_eV_per_atom": -0.175, "structure_is_by_analogy": true}], "energy_above_that_mixture_meV_per_atom": 0}, "notes_on_the_results": {"notes": ["The formation energy is relative to bcc Fr (a calculated form, as the solid has never been made), tetragonal In and grey Sn.", "The relaxed crystal is itself among the listed phases, one built by analogy with a form of CsInSn.", "No moments survive from a start with parallel spins.", "Its electrons could fill whole bands, but these overlap the next by at least 0.75 eV."]}, "run_times": {"relaxation_and_ground_state": ["The learned potential PET-MAD, first guess at the structure, which DFT may not use (6 atoms): 11 s on 4 vCPUs (AMD EPYC).", "r²SCAN single point, 3 runs (6 atoms): from 9 s (128 k-points, light settings) to 38 s (128 k-points, spin-polarised, light settings) on 4 vCPUs (Intel Xeon), summing to 76 s.", "r²SCAN relaxation (6 atoms, 192 k-points, 10 steps): 3.0 min on 4 vCPUs (Intel Xeon).", "r²SCAN relaxation (6 atoms, 384 k-points, 5 steps): 42 s on 16 vCPUs (Intel Xeon).", "r²SCAN single point with band energies (6 atoms, 192 k-points, bands at 123 k-points): 49 s on 4 vCPUs (Intel Xeon).", "r²SCAN single point with density of states (6 atoms, 72 k-points, 576-point k-mesh for the density of states): 20 s on 4 vCPUs (Intel Xeon).", "r²SCAN+SOC single point with density of states (6 atoms, 72 k-points, 576-point k-mesh for the density of states): 83 s on 16 vCPUs (Intel Xeon).", "Together these used 56 vCPU-minutes."]}}